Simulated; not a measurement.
{"property": "how strain changes a hop's barrier", "host": "hexagonal La2O3", "formula": "La2O3", "defect": "Sc on a site of La paired with a vacancy of La", "symbol": "Sc_La–v_La", "method": "Plane-wave PAW DFT, in a supercell of 120 sites with one k-point away from Γ, Gaussian smearing of 0.01 eV and no symmetry, at 0 K and without vibrations, dispersion or spin–orbit coupling. The starts are the lowest form and the highest saddle of the lowest path for long-range travel that a search with elastic bands had found in r²SCAN, without strain and with an older build. That path keeps the vacancy within 5.6 Å of the guest. r²SCAN relaxed the atoms to 0.005 eV/Å without strain, and to 0.01 at each strain of the series. The saddle, to twice those forces, came from a minimum-mode search that tested its curvature and order once but not its ends, and was mostly followed by relaxations across that mode and our own Newton steps along it. HSE06, PBEsol and DD-r²SCAN each moved the atoms again, without strain. Each method has its own lattice and elastic constants, and its cutoff's middle is 570 eV in r²SCAN, 510 eV in HSE06, 510 eV in PBEsol and 570 eV in DD-r²SCAN. DD-r²SCAN is a dielectric-dependent global hybrid on r²SCAN, whose 22.5% of exact exchange is the inverse of r²SCAN's optical permittivity. Each relaxed cell was searched for lower electronic states. A strained one starts from the unstrained structure and magnetic order, so another form may come lower under strain. Dipoles come from the stress less the perfect supercell's, averaged over the defect's own symmetry. Charged formation energies have Kumagai and Oba's correction, with r²SCAN's static permittivity and its slope in the strain. Their dipoles take the band edge's own slope, in place of the program's estimated offset. A barrier is a plain difference of energies.", "known_error": "This kind missed its check against measurements. The main methods missed five measured migration volumes, all small, by 93% of their mean size on average. Only one was in a host with a gap, germanium, where r²SCAN has the right sign but over twice the size. No saddle's anisotropy was checked. A migration volume can depend on the supercell's size, mostly in oxides and Ge. In r²SCAN a larger supercell changed 13 of 77 migration volumes by over 10% and 0.5 Å³, with a median of 19% among those. Ten of them were among the 32 in oxides, and two among the five in Ge.", "definitions": "Strain and stress are positive in tension. The conventional cell's a lies along x and its b in the plane of x and y, and tensors are listed as xx, yy, zz, yz, xz and xy. The elastic dipole is minus the formation energy's slope in the strain, with the atoms' chemical potentials fixed. The relaxation volume is that energy's slope in the pressure, where 1 Å³ is 6.24 meV/GPa. It's the crystal's change of volume at a fixed number of sites. An atom's listed neighbours are only its nearest, and may leave out bonds that are over about a tenth longer. So these volumes and the series leave out the new site that a vacancy's atom may take elsewhere, which its formation volume and enthalpy would include. A charged defect's values depend on where its electrons go, and have the Fermi level tied to the valence band's top unless they name the conduction band. Where a strain splits either edge, dipoles and slopes take its mean. In this host two valleys of the valence band's top are nearly level, so its slope is a blend of theirs. The barrier is the saddle's energy over the lowest form's, which needn't lie beside it, and leaves out the defect's formation. The migration dipole is the saddle's less the mean over the lowest form's orientations, and a positive migration volume means that pressure raises the barrier. Under biaxial strain the crystal is a film on the named plane with a free face, and under uniaxial stress a bar along the named direction with free sides, both by linear elasticity. Slopes are for the printed orientation under each equivalent plane or direction. The series takes at each sign the one that lowers the energy most, as if the defect could turn, and does so for the form and the saddle separately, so it gives the easiest copy of this hop, which needn't be enough for long-range travel. The barrier's slopes hold only while a strain splits the lowest form's orientations by less than kT.", "notes": ["Another saddle on the path lay within 0.15 eV of this one, and could become the highest under strain.", "Another form lay within 0.15 eV of the lowest, and could fall below it under strain.", "Another path's top lay within 0.15 eV of this saddle, and could come lower under strain.", "This charge needn't be the stable one at a given Fermi level.", "Without strain, one such path runs only within one plane, or any equivalent one, and the search found none as low that spreads further.", "In r²SCAN the correction for the charge's images gives +4 Å³ of the relaxation volume of the lowest form, which is less sure for that.", "PBEsol has no value for the saddle, since an atom moved 0.41 Å from r²SCAN's structure.", "In r²SCAN the correction for the charge's images gives +4 Å³ of the relaxation volume of the saddle, which is less sure for that."], "host_crystal": {"space_group": "P-3m1", "a_b_c_Å": {"r²SCAN": [3.935, 3.935, 6.127], "HSE06": [3.919, 3.919, 6.139], "PBEsol": [3.906, 3.906, 6.041], "DD-r²SCAN": [3.923, 3.923, 6.111]}, "volume_per_atom_Å3": {"r²SCAN": 16.43, "HSE06": 16.33, "PBEsol": 15.97, "DD-r²SCAN": 16.29}, "bulk_modulus_GPa": {"r²SCAN": 116, "HSE06": 117, "PBEsol": 117, "DD-r²SCAN": 121}, "elastic_constants_in_r²SCAN_GPa": {"C11": 212, "C12": 127, "C13": 85, "C14": 31, "C24": -31, "C33": 134, "C44": 64, "C56": 31, "C66": 43}, "band_gap_eV": {"r²SCAN": 4.23, "HSE06": 5.28, "PBEsol": 3.77, "DD-r²SCAN": 6.05}, "gap_under_pressure_meV_per_GPa": {"r²SCAN": 1.8, "HSE06": 5.2, "PBEsol": 2.1, "DD-r²SCAN": 3.0}}, "lowest_form": {"charge": -3, "net_spin_μB": 0, "structure_in_r²SCAN": {"point_group_within_0.1_Å": "m", "in_words": "One Sc has 4 O at 1.95 to 2.04 Å, and lies 0.52 Å from a site of La, which in the perfect crystal has 7 neighbours at a mean 2.53 Å. A site of La, which in the perfect crystal has 7 neighbours at a mean 2.53 Å, is empty, with 1 O at 2.35 Å, 2 O at 2.51 Å and 4 O at 3.06 to 3.16 Å from its middle. The host's other largest moves are O by 0.75 Å, O by 0.36 Å, O by 0.36 Å and O by 0.35 Å.", "nearest_atoms_Å": ["Sc 0.00 -1.11 -1.30", "O 0.00 -1.15 0.66", "O 0.00 0.83 -1.85", "O -1.76 -2.14 -1.23", "O 1.76 -2.14 -1.23", "O -2.08 2.31 0.55", "O 2.08 2.31 0.55", "O 2.24 -0.20 2.92", "O 0.00 3.72 2.91", "O -2.24 -0.20 2.92", "O -2.29 -0.04 -3.50", "O 2.29 -0.04 -3.50"]}, "Bader_charges_and_volumes_in_r²SCAN": "Sc +2.01 e and 10.6 Å³; the perfect host's La +2.09 e and 18.8 Å³; the perfect host's O -1.39 e and 14.8 Å³", "elastic_dipole_eV": {"r²SCAN": [3.1, 0.5, -0.6, 1.7, 0.0, 0.0], "HSE06": [3.2, 0.6, 3.0, 1.7, 0.0, 0.0], "PBEsol": [-0.1, -2.5, 2.1, 1.7, 0.0, 0.0], "DD-r²SCAN": [1.9, -0.9, 1.2, 1.7, 0.0, 0.0]}, "relaxation_volume_Å3": {"r²SCAN": 0.4, "HSE06": 3.5, "PBEsol": 1.2, "DD-r²SCAN": 1.2}, "relaxation_volume_with_the_Fermi_level_at_the_conduction_band_Å3": {"r²SCAN": -0.5, "HSE06": 1.0, "PBEsol": 0.2, "DD-r²SCAN": -0.2}}, "saddle": {"charge": -3, "net_spin_μB": 0, "structure_in_r²SCAN": {"point_group_within_0.1_Å": "1", "in_words": "One Sc has 4 O at 1.98 to 2.09 Å, and lies 0.56 Å from a site of La, which in the perfect crystal has 7 neighbours at a mean 2.53 Å. One La lies between the sites, with 2 O at 2.17 to 2.28 Å, 2 O at 2.46 Å, 2 O at 2.74 to 2.83 Å and 1 Sc at 3.15 Å. A site of La, which in the perfect crystal has 7 neighbours at a mean 2.53 Å, is empty, with 4 O at 2.42 to 2.65 Å, 1 O at 2.84 Å and 2 O at 3.00 to 3.05 Å from its middle. A site of La, which in the perfect crystal has 7 neighbours at a mean 2.53 Å, is empty, with 4 O at 2.43 to 2.61 Å and 3 O at 2.88 to 3.08 Å from its middle. The host's other largest moves are O by 0.52 Å, O by 0.47 Å, O by 0.38 Å and O by 0.36 Å.", "nearest_atoms_Å": ["Sc 2.34 -1.32 0.18", "La -0.41 0.20 0.23", "O 4.00 -2.33 0.56", "O 2.00 0.67 0.36", "O 0.47 -2.09 0.30", "O 2.13 -1.24 2.26", "O -2.22 1.32 0.65", "O -0.12 0.04 -2.03", "O -3.97 -2.31 0.44", "O 0.03 4.61 0.41", "O -1.70 -1.01 2.32", "O 0.03 2.00 2.37", "O 2.28 3.38 -1.77", "O -1.87 -3.67 -1.83", "O -4.12 0.19 -1.89", "O -2.24 3.52 -1.89"]}, "Bader_charges_and_volumes_in_r²SCAN": "Sc +1.99 e and 9.9 Å³; La +2.06 e and 21.1 Å³", "elastic_dipole_eV": {"r²SCAN": [13.5, 4.2, 2.4, -2.0, 4.7, -9.1], "HSE06": [14.6, 5.0, 7.1, -2.2, 5.1, -9.4], "DD-r²SCAN": [12.7, 2.7, 4.2, -2.2, 5.0, -9.7]}, "relaxation_volume_Å3": {"r²SCAN": 6.6, "HSE06": 11.1, "DD-r²SCAN": 7.3}, "relaxation_volume_with_the_Fermi_level_at_the_conduction_band_Å3": {"r²SCAN": 5.7, "HSE06": 8.6, "DD-r²SCAN": 5.9}}, "hop": {"largest_moves_between_its_ends": "La by (1.9, 3.3, 0.0) Å, O by (0.1, 0.0, -0.8) Å and O by (0.0, 0.1, 0.8) Å", "barrier_eV": {"r²SCAN": 1.77, "HSE06": 1.77, "DD-r²SCAN": 1.86}, "migration_dipole_eV": {"r²SCAN": [11.7, 2.4, 3.0, -2.0, 4.7, -9.1], "HSE06": [12.7, 3.1, 4.2, -2.2, 5.1, -9.4], "DD-r²SCAN": [12.2, 2.3, 3.1, -2.2, 5.0, -9.7]}, "migration_volume_Å3": {"r²SCAN": 6.2, "HSE06": 7.7, "DD-r²SCAN": 6.1}, "slopes_of_the_barrier": {"meV_per_%_of_biaxial_strain": {"(0 0 1)": {"r²SCAN": -102, "HSE06": -108, "DD-r²SCAN": -106}}, "meV_per_%_of_strain_under_uniaxial_stress": {"[1 0 0]": {"r²SCAN": -111, "HSE06": -119, "DD-r²SCAN": -118}, "[1 1 0]": {"r²SCAN": 186, "HSE06": 207, "DD-r²SCAN": 199}, "[0 1 0]": {"r²SCAN": -133, "HSE06": -144, "DD-r²SCAN": -142}}}, "classical_rates_with_an_assumed_prefactor_of_1e13_per_s": {"at_400_°C": {"log10_of_hops_per_s": {"r²SCAN": -0.2, "HSE06": -0.3, "DD-r²SCAN": -1.0}, "factor_at_1_GPa_of_pressure": {"r²SCAN": 0.51, "HSE06": 0.44, "DD-r²SCAN": 0.52}, "range_of_the_methods_in_decades": 0.7}}}, "agreement_of_the_methods": "Each of the defect's volumes and slopes has 3 to 4 methods. Of the 9 that aren't close to zero, they differ on the sign of 1 (the volume of the lowest form at the conduction band), and their range is a median 20% of the largest size.", "series_in_r²SCAN": {"hydrostatic_pressure": {"volume_change_%": [-1.5, 0.0, 1.5], "pressure_GPa": [1.79, 0.0, -1.68], "lowest_form": {"mean_distance_from_Sc_to_its_4_nearest_O_Å": [2.01, 2.013, 2.016], "mean_distance_from_an_empty_site_of_La_to_its_neighbours_Å": [2.786, 2.815, 2.846]}, "saddle": {"mean_distance_from_Sc_to_its_4_nearest_O_Å": [2.098, 2.032, 2.021], "mean_distance_from_an_empty_site_of_La_to_its_neighbours_less_any_that_has_left_its_site_Å": [2.712, 2.733, 2.757]}, "barrier_eV": [1.822, 1.767, 1.692]}, "biaxial_strain_on_(0 0 1)": {"strain_%": [-2.0, -1.0, 0.0, 1.0, 2.0], "stress_GPa": [-5.02, -2.41, 0.0, 2.2, 4.2], "volume_change_per_unit_strain": 0.73, "lowest_form": {"mean_distance_from_Sc_to_its_4_nearest_O_Å": [1.994, 2.003, 2.013, 2.022, 2.029], "mean_distance_from_an_empty_site_of_La_to_its_neighbours_Å": [2.779, 2.797, 2.815, 2.834, 2.854]}, "saddle": {"mean_distance_from_Sc_to_its_4_nearest_O_Å": [2.029, 2.03, 2.032, 2.033, 2.032], "mean_distance_from_an_empty_site_of_La_to_its_neighbours_less_any_that_has_left_its_site_Å": [2.707, 2.72, 2.733, 2.747, 2.759]}, "barrier_eV": [1.945, 1.862, 1.767, 1.657, 1.524]}, "uniaxial_stress_along_[1 0 0]_unless_another_is_named": {"strain_%": [-1.0, 0.0, 1.0], "stress_GPa": [-0.89, 0.0, 0.87], "volume_change_per_unit_strain": 0.14, "lowest_form": {"direction": ["[1 1 0]", null, "[1 0 0]"], "mean_distance_from_Sc_to_its_4_nearest_O_Å": [2.012, 2.013, 2.015], "mean_distance_from_an_empty_site_of_La_to_its_neighbours_Å": [2.813, 2.815, 2.82]}, "saddle": {"direction": ["[1 1 0]", null, "[0 1 0]"], "mean_distance_from_Sc_to_its_4_nearest_O_Å": [2.035, 2.032, 2.025], "mean_distance_from_an_empty_site_of_La_to_its_neighbours_less_any_that_has_left_its_site_Å": [2.732, 2.733, 2.737]}, "barrier_eV": [1.59, 1.767, 1.642]}}, "run_times": ["r²SCAN relaxation and search for lower states of the perfect supercell, in the DFT code (120 atoms): 177 s on 8 vCPUs (AMD EPYC).", "r²SCAN relaxation and search for lower states, in the DFT code (119 atoms): 499 s on 8 vCPUs (AMD EPYC).", "r²SCAN relaxations and searches for lower states under strain of the perfect supercell, in the DFT code, 5 runs (120 atoms): 315 to 698 s each on 8 vCPUs (AMD EPYC).", "r²SCAN relaxations and searches for lower states under strain, in the DFT code (119 atoms): 4,173 s on 8 vCPUs (AMD EPYC).", "r²SCAN saddle search and search for lower states, in the DFT code (119 atoms): 1,085 s on 8 vCPUs (AMD EPYC).", "r²SCAN saddle searches and searches for lower states under strain, in the DFT code (119 atoms): 3,425 s on 8 vCPUs (AMD EPYC).", "HSE06 relaxation and search for lower states of the perfect supercell, in the DFT code (120 atoms): 48 s on one H200.", "HSE06 relaxation and search for lower states, in the DFT code (119 atoms): 33 s on one H100.", "HSE06 saddle search and search for lower states, in the DFT code (119 atoms): 31 s on one H100.", "PBEsol relaxation and search for lower states of the perfect supercell, in the DFT code (120 atoms): 154 s on 8 vCPUs (AMD EPYC).", "PBEsol relaxation and search for lower states, in the DFT code (119 atoms): 245 s on 8 vCPUs (Intel Xeon).", "PBEsol saddle search and search for lower states, in the DFT code (119 atoms): 1,055 s on 8 vCPUs (Intel Xeon).", "DD-r²SCAN relaxation and search for lower states of the perfect supercell, in the DFT code (120 atoms): 39 s on one H200.", "DD-r²SCAN relaxation and search for lower states, in the DFT code (119 atoms): 42 s on one H100.", "DD-r²SCAN saddle search and search for lower states, in the DFT code (119 atoms): 47 s on one H100."]}